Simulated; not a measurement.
{"formula": "FrPrSe4", "space_group": "P4/nbm", "property": "refractive index and optical absorption", "method": {"name": "r²SCAN+rVV10 by independent particles, moved to HSE06's gap, without excitons, local fields, phonons or spin–orbit coupling", "program": "our DFT code", "known_error": "We have no test with 4f electrons held in the core, and in our tests on 54 other crystals with direct gaps over 1.2 eV, it missed the refractive index measured below the gap by 3% on average."}, "notes": ["Local fields, which are strong in a molecule or a molecular ion, would lower the index most along its bonds, and can halve the birefringence. The 4f electrons of Pr are held in the core, so every transition from or to them is missing, and the real crystal can absorb light below these onsets.", "The onsets share the error of HSE06's gap. In our tests on six semiconductors with 4f electrons in the core, HSE06's gap was narrower than the measured one, mostly an edge of absorption, by 0.35 eV on average and by up to 0.6.", "The remaining notes are on the crystal's structure and ground state.", "Nearly all the compounds of Fr from which the hull is built are copies of like elements' compounds, so a missing competing phase is likelier than usual.", "Pr is calculated as trivalent, with its 4f electrons held in the core, so their moment and levels are left out. Its PAW file is pslibrary's, regenerated with an added f projector that was set by agreement with VASP.", "The ground state's values with spin–orbit coupling are our DFT code's without it, plus the changes that VASP finds in r²SCAN, since our DFT code can't add it with our PAW files that hold 4f electrons in the core."], "caution": "The crystal's structure or ground state is in some doubt; see the notes after the results.", "values": {"refractive_index_at_long_wavelengths": 2.53, "electronic_permittivity": 6.38, "refractive_index_at_589_nm": 2.8, "refractive_index_at_589_nm_by_polarisation": {"across c": 2.97, "along c": 2.42}, "birefringence_at_long_wavelengths": 0.396, "birefringence_at_589_nm": 0.551, "abbe_number": null, "onset_of_direct_absorption_at_1_per_μm_eV": 2.29, "onset_above_band_gap_eV": 0.91, "onset_of_direct_absorption_at_10_per_μm_eV": 2.75, "direct_absorption_at_589_nm_per_μm": 0, "efficiency_of_an_ideal_solar_cell_0.5_μm_thick_by_direct_absorption_percent": 8.8}, "structure": {"origin_choice": 2, "cell": {"a": 6.421, "c": 9.175}, "sites": [["Fr", "2a", 0.25, 0.25, 0], ["Pr", "2b", 0.25, 0.25, 0.5], ["Se", "8m", 0.1181, 0.8819, 0.3055]], "relaxed_in": "r²SCAN+rVV10", "starting_structure": "a guess, made by putting other elements into another crystal's structure, with its cell estimated from like compounds, by learned potentials and a fit to DFT's volumes"}, "ground_state": {"method": "r²SCAN+rVV10", "program": "our DFT code", "energy_above_hull_meV_per_atom": 0, "magnetic_order_without_4f_moments": "none"}, "notes_on_the_results": {"notes": ["Every transition is moved up by 0.50 eV, which makes the least direct gap 1.88 eV, as in HSE06. The band gap in HSE06 is 1.38 eV, and without phonons nothing is absorbed between the two.", "The transition across r²SCAN+rVV10's least direct gap, at Γ, is forbidden or nearly so: its Kane energy 2|p|²/m is under 0.01 eV. The first transition at that point whose mean Kane energy is 1 eV or more lies 2.44 eV higher.", "Direct absorption that is under 1 per μm, but can still matter in a thick piece, begins at the least direct gap of 1.88 eV.", "Some polarisation reaches 1 per μm at 2.25 eV, and at 2.49 eV all of them do, a spread of 0.24 eV. By axis, it is first reached at 2.25 eV across c and 2.49 eV along c.", "Up to 9 eV, the mean ε₂, smoothed by 0.1 eV, has peaks of 3.5 at 3.1 eV, 9.3 at 4.4 eV and 7.4 at 6.6 eV.", "The mean index rises by 0.3199 from 656 to 486 nm, for an Abbe number of 5.6, which doesn't count, since the crystal absorbs at or near those wavelengths.", "Sunlight (AM1.5G) offers 33.7 mA/cm² above the band gap of 1.38 eV, of which a film 500 nm thick on a mirror, with no reflection at its front, absorbs 9.1 by direct transitions. With only the radiative loss of a perfect absorber with that gap, a film's efficiency would be 8.8%. With so indirect a gap a real film also absorbs with a phonon's help, as silicon does, and could be far more efficient.", "The remaining notes are on the crystal's structure and ground state.", "At its size, the gap in r²SCAN+rVV10 is typically 20 to 40% too narrow, by our tests, and can be under half the real one."]}, "run_times": {"this_property": ["Our DFT code, HSE06 single point with band energies (12 atoms, 32 k-points, bands at 3 k-points): 3.7 min on 32 vCPUs (Intel Xeon).", "Our DFT code, r²SCAN+rVV10 single point with independent-particle optics, 2 runs (12 atoms, 96 k-points): 81 s (1 k-point for the optics, 30 empty bands) and 20 min (76 empty bands, k·p interpolation between the k-points) on 4 vCPUs (Intel Xeon).", "Together these used 3.4 vCPU-hours."]}}